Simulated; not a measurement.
{"formula": "CaPdAg4", "space_group": "F-43m", "property": "relaxed structure and formation energy", "method": {"name": "r²SCAN", "program": "dft", "known_error": "On alloys and other crystals with few anions or none in our tests, it missed measured formation enthalpies by 0.05 eV per atom and volumes by 1.5% on average. Its competing phases and elements may have used any of our builds. Put on one zero, their energies agreed within 0.13 meV per atom in nine of ten, but about one magnetic run in fifty ended in another state."}, "notes": ["A learned potential took the relaxation's first steps, and DFT finished it. No distortion of lower symmetry was looked for, except any that an order of spins or orbitals brings, so the crystal may be unstable against one.", "The hull is built from a list of measured and predicted phases of these elements, in the same method. Most of those were relaxed by a learned potential and then loosely by DFT, which in a few left the potential's cell as it was.", "In our tests the cohesive energies of 22 transition metals missed by 0.4 eV per atom on average, and a compound carries its elements' errors in proportion.", "The states at the Fermi level are averaged over about 0.1 eV.", "The formation energy is relative to fcc Ca, fcc Pd (ferromagnetic in r²SCAN, unlike the real metal; the moments lower that metal by about 10 meV per Pd atom) and fcc Ag.", "Our list of phases has no other structure of this formula, so none was compared."], "structure": {"cell": {"a": 7.722}, "sites": [["Ca", "4a", 0, 0, 0], ["Pd", "4c", 0.25, 0.25, 0.25], ["Ag", "16e", 0.6246, 0.6246, 0.6246]], "relaxed_in": "r²SCAN", "before_relaxation": {"source": "a calculated one from the Alexandria database", "space_group": "F-43m", "cell": {"a": 7.801}, "sites": [["Ca", "4a", 0, 0, 0], ["Pd", "4c", 0.25, 0.25, 0.25], ["Ag", "16e", 0.6246, 0.6246, 0.6246]]}}, "values": {"formation_energy_eV_per_atom": -0.188, "energy_above_hull_meV_per_atom": 73, "cohesive_energy_eV_per_atom": 3.13, "band_gap_eV": 0.0, "states_at_fermi_level_per_eV_per_atom": 0.26, "unenhanced_sommerfeld_coefficient_mJ_per_K2_per_mol_of_atoms": 0.62, "density_g_per_cm3": 8.34, "volume_Å3_per_atom": 19.19, "magnetic_order": "none", "dimensions_of_bonding": 3, "is_polar": false, "nearest_neighbours_Å": {"Ag–Ag": 2.72, "Ca–Ag": 3.2, "Pd–Ag": 3.2}, "neighbours": {"Ca": "12 Ag at 3.20 Å and 4 Pd at 3.34 Å", "Pd": "12 Ag at 3.20 Å and 4 Ca at 3.34 Å", "Ag": "6 Ag (3 at 2.72 and 3 at 2.74 Å), 3 Pd at 3.20 Å and 3 Ca at 3.20 Å [icosahedron]"}, "lowest_mixture_of_other_formulas": [{"formula": "Ca2Ag7", "space_group": "Cmcm", "share_of_atoms": 0.375, "formation_energy_eV_per_atom": -0.218, "structure_is_from": "the Materials Project"}, {"formula": "Ag", "share_of_atoms": 0.375}, {"formula": "CaPd2", "space_group": "Fd-3m", "share_of_atoms": 0.25, "formation_energy_eV_per_atom": -0.716, "structure_is_from": "the Materials Project"}], "energy_above_that_mixture_meV_per_atom": 73}, "notes_on_the_results": {"notes": ["No lower state came from starting with parallel or opposed spins."]}, "run_times": {"relaxation_and_ground_state": ["The learned potential PET-MAD, first guess at the structure, which DFT may not use (6 atoms): 15 s on 4 vCPUs (AMD EPYC).", "r²SCAN single point, 9 runs: from 6 s (6 atoms, 7×7×7 k-mesh, light settings) to 27 s (12 atoms, 216 k-points, spin-polarised, light settings) on 4 vCPUs (AMD EPYC), summing to 95 s.", "r²SCAN single point (12 atoms, 256 k-points, spin-polarised, light settings): 12 s on 16 vCPUs (AMD EPYC).", "r²SCAN relaxation (6 atoms, 7×7×7 k-mesh, 4 steps): 12 s on 4 vCPUs (AMD EPYC).", "r²SCAN single point with band energies (6 atoms, 7×7×7 k-mesh, bands at 72 k-points): 14 s on 4 vCPUs (AMD EPYC).", "Together these used 12 vCPU-minutes."]}}